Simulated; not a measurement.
{"formula": "CaZn2N2", "space_group": "P-3m1", "property": "an insulator's gap by self-consistent GW, the same whatever the starting functional", "method": {"name": "QSGW, starting from the crystal as relaxed in r²SCAN", "program": "VASP 6.6.1; our DFT code", "as_run": ["QSGW, by VASP on top of our DFT code's G₀W₀, on the structure that r²SCAN relaxed in our DFT code, without spin–orbit coupling or phonons. Starting from HSE06, the levels and orbitals are iterated in both G and the screening."], "by_quantity": ["band gap, least direct gap: QSGW"], "in_general": "Quasiparticle self-consistent GW iterates the levels and orbitals until they reproduce themselves, so it doesn't depend on the starting functional. Its screening lacks the attraction between electrons and holes and is too weak, so its gaps were 0.55 eV wider than measured ones on average over 154 crystals (Großmann and colleagues, 2025). Spin–orbit coupling and phonons, which both narrow gaps, are left out. Our DFT code calculates the first step and VASP the further cycles. Our own scripts extrapolate the first step in plane waves and k-points, add the cycles' change, corrected for their coarse mesh, and interpolate onto denser bands."}, "notes": ["QSGW, by VASP on top of our DFT code's G₀W₀, on the structure that r²SCAN relaxed in our DFT code, without spin–orbit coupling or phonons. Starting from HSE06, the levels and orbitals are iterated in both G and the screening."], "values": {"band_gap_by_QSGW_in_eV": 2.66, "least_direct_gap_by_QSGW_in_eV": 2.66}, "structure": {"cell": {"a": 3.44, "c": 5.977}, "sites": [["Ca", "1a", 0, 0, 0], ["Zn", "2d", "1/3", "2/3", 0.3617], ["N", "2d", "1/3", "2/3", 0.7387]], "relaxed_in": "r²SCAN", "starting_structure": "a calculated one from the Materials Project"}, "notes_on_the_results": {"notes": ["Band gap by QSGW: 2.66 eV, direct, at Γ.", "Between the two edge states HSE06 gives a gap of 1.89 eV, one step of GW from it gives 2.24 and QSGW gives 2.66."], "on_the_method": {"caveats": ["The numerical error is about ±0.09 eV, its largest part from the first step's extrapolations."], "uncertainty_of_the_calculation": {"band gap": "0.09 eV"}}}, "run_times": {"this_calculation": ["Our DFT code, G₀W₀@HSE06 quasiparticle energies with their ground state (5 atoms, 144 k-points, 161 bands, 100 eV screening cutoff): 19 s on 4 vCPUs (AMD EPYC).", "Our DFT code, G₀W₀@HSE06 quasiparticle energies with their ground state (5 atoms, 288 k-points, 161 bands, 100 eV screening cutoff): 14 s on 16 vCPUs (AMD EPYC).", "Our DFT code, G₀W₀@r²SCAN quasiparticle energies with their ground state, 4 runs (5 atoms, 9 k-points): from 3 s (161 bands, 100 eV screening cutoff) to 12 s (1,143 bands, 400 eV screening cutoff) on 4 vCPUs (AMD EPYC), summing to 25 s.", "Our DFT code, r²SCAN single point with band energies, 2 runs (5 atoms, 196 k-points): 3 s (bands at 51 k-points) and 5 s (bands at 5 k-points) on 4 vCPUs."]}}